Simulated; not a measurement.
{"formula": "Ac(CN2)Cl", "space_group": "P2_1/m", "property": "refractive index and optical absorption", "method": {"name": "r²SCAN by independent particles, moved to HSE06's gap, without excitons, local fields, phonons or spin–orbit coupling", "program": "dft", "known_error": "In our tests on 54 crystals with direct gaps over 1.2 eV, it missed the refractive index measured below the gap by 3% on average, while Abbe numbers were about a quarter too high, and absorption near the edge was often only half the measured."}, "notes": ["Local fields, which are strong in a molecule or a molecular ion, would lower the index most along its bonds, and can halve the birefringence.", "The onsets rest on HSE06's gap, which is too narrow in such halides, and leave out excitons, which lower a real edge and so take back part of that error. In our tests on five, that gap lay from 1.5 eV under the measured edge of absorption to 0.3 above it.", "Coordinates of k are in the reciprocal axes of the conventional cell.", "The remaining notes are on the crystal's structure and ground state.", "The gap in r²SCAN is typically 20 to 30% too narrow, by our tests."], "values": {"refractive_index_at_long_wavelengths": 2.0, "electronic_permittivity": 4.02, "refractive_index_at_589_nm": 2.05, "refractive_index_at_589_nm_by_polarisation": {"nearly perpendicular to the ab plane": 1.89, "along b": 1.9, "at 9° from a": 2.32}, "birefringence_at_long_wavelengths": 0.395, "birefringence_at_589_nm": 0.434, "abbe_number": 34, "onset_of_direct_absorption_at_1_per_μm_eV": 5.41, "onset_above_band_gap_eV": 0.36, "onset_of_direct_absorption_at_10_per_μm_eV": 5.61, "direct_absorption_at_589_nm_per_μm": 0, "efficiency_of_an_ideal_solar_cell_0.5_μm_thick_by_direct_absorption_percent": 0.0}, "structure": {"cell": {"a": 5.413, "b": 4.207, "c": 7.769, "beta": 100.56}, "sites": [["Ac", "2e", 0.1812, 0.25, 0.2361], ["C", "2e", 0.3449, 0.25, 0.8591], ["N", "2e", 0.1234, 0.25, 0.8802], ["N", "2e", 0.5633, 0.25, 0.8423], ["Cl", "2e", 0.7434, 0.25, 0.4548]], "relaxed_in": "r²SCAN", "starting_structure": "a calculated one, made by putting other elements into a structure from the Materials Project or the Crystallography Open Database and relaxing it with the learned potential PET-OMat"}, "ground_state": {"method": "r²SCAN", "program": "dft", "energy_above_hull_meV_per_atom": 0, "magnetic_order": "none"}, "notes_on_the_results": {"notes": ["Every transition is moved up by 0.75 eV, which makes the least direct gap 5.41 eV, as in HSE06. The band gap in HSE06 is 5.05 eV, and without phonons nothing is absorbed between the two.", "The transition across r²SCAN's least direct gap, at a point near k = (0, 0.2, 0), is allowed: its Kane energy 2|p|²/m is 1.44 eV, as a mean over polarisations.", "Some polarisation reaches 1 per μm at 5.41 eV, and at 5.58 eV all of them do, a spread of 0.16 eV. The first polarisation lies at 9° from a and the last along b, 90° apart.", "Up to 12 eV, the mean ε₂, smoothed by 0.1 eV, has peaks of 4.6 at 6.3 eV, 5.6 at 7.1 eV, 5.4 at 8.1 eV and 5.1 at 10.4 eV."]}, "run_times": {"this_property": ["HSE06 single point with band energies (10 atoms, 36 k-points, bands at 9 k-points): 20 s on 16 vCPUs (Intel Xeon).", "r²SCAN single point with independent-particle optics, 2 runs (10 atoms, 96 k-points): 11 s (1 k-point for the optics, 46 empty bands) and 4.8 min (60 empty bands, k·p interpolation between the k-points) on 4 vCPUs (AMD EPYC).", "Together these used 25 vCPU-minutes."]}}